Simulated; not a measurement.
{"formula": "Fr2MoCl6", "space_group": "Fm-3m", "property": "magnetocrystalline anisotropy and orbital moments", "method": {"name": "r²SCAN with spin–orbit coupling, by second variation with a local stand-in for r²SCAN's exchange–correlation kernel in the spins' response", "program": "dft", "known_error": "On insulators with first-row d³ or high-spin d⁵ ions in our tests, it missed the measured anisotropy by up to 0.35 meV per magnetic atom."}, "notes": ["These values belong to the calculated collinear order, which may well not be the real one, and another order would have others.", "The finest k-mesh has 1,000 points, with 155 empty bands and a smearing of 0.1 eV.", "By its cubic symmetry the crystal has no anisotropy of second order.", "The remaining notes are on the crystal's structure and ground state.", "Nearly all the compounds of Fr from which the hull is built are copies of like elements' compounds, so a missing competing phase is likelier than usual.", "r²SCAN+U+rVV10 can choose the wrong magnetic order, or give one to a crystal that really has none."], "caution": "Some of these results are doubtful; see the notes after them.", "structure": {"cell": {"a": 10.351}, "sites": [["Fr", "8c", 0.25, 0.25, 0.25], ["Mo", "4a", 0, 0, 0], ["Cl", "24e", 0.2323, 0, 0]], "relaxed_in": "r²SCAN+U+rVV10 (U = 2.7 eV on Mo)", "starting_structure": "a guess, made by putting other elements into another crystal's structure, with its cell estimated from like compounds, by learned potentials and a fit to DFT's volumes"}, "values": {"anisotropy_constant_MJ_per_m3": null}, "ground_state": {"method": "r²SCAN+U+rVV10", "program": "dft", "energy_above_hull_meV_per_atom": 0, "magnetic_order": "ferromagnetic", "kind_of_order_is_decided_in_this_method": false}, "notes_on_the_results": {"notes": ["The cell in which it was calculated lacks the crystal's cubic symmetry, so the constant below is only that cell's error, and isn't given as a value.", "None of the figures below is given as a value, since r²SCAN loses the gap that the crystal has in its ground state.", "Spin–orbit coupling is added to the collinear state by second variation. In r²SCAN the spin moments within atomic spheres are Mo 1.43 μB. This calculation leaves out the U, so its moments and gap differ from the ground state's. The net spin moment gives μ₀M = 0.08 T.", "The easy axis comes out as [111]. Spins at right angles to it, along [1 −1 0], cost 0.231 meV per magnetic atom more, so K = 0.134 MJ/m³, to within about 0.114 from the k-points and their smearing. The order has less symmetry than the crystal, and these directions are for one of its domains.", "Orbital moments within atomic spheres, in second variation, with the spins along [111] and then along [1 −1 0], and positive where parallel to the atom's spin: Mo −0.166 and −0.157 μB.", "The remaining notes are on the crystal's structure and ground state.", "The magnetic order is undecided, since the lowest states are too close to rank with confidence. The spins lie 7.3 Å or more apart and hardly couple, so they would be paramagnetic at all but the lowest temperatures.", "The gap depends on the order: in r²SCAN+U+rVV10 and on the same k-points, another state, with opposed spins and no net moment, has a gap that is 0.11 eV wider.", "The gap in r²SCAN+U+rVV10 may be too narrow, but a U on Mo or W can also open a gap in a crystal that is really a metal."]}, "run_times": {"this_property": ["r²SCAN single point with force-theorem magnetic anisotropy, 2 runs (9 atoms, spin-polarised): 63 s (50 k-points) and 2.6 min (5×5×5 k-mesh) on 4 vCPUs (Intel Xeon).", "r²SCAN single point with force-theorem magnetic anisotropy (9 atoms, 5×5×5 k-mesh, 10×10×10 k-mesh for the non-self-consistent bands, spin-polarised): 2.0 min on 16 vCPUs (Intel Xeon).", "pymatgen, Ewald sums of magnetic dipoles: 1 s on 4 vCPUs (AMD EPYC).", "Together these used 48 vCPU-minutes."]}}